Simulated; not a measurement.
{"formula": "CaLaIn2", "space_group": "P4/mmm", "property": "plasma frequency and Fermi velocity", "method": {"name": "r²SCAN", "program": "The DFT code and BoltzTraP2 26.3.1", "known_error": "In our tests on 28 metals, its plasma frequencies missed the measured ones by 13% in the median and were mostly too high, most of all in the magnets Fe and FeSn, at 1.7 and 2.6 times the measured."}, "notes": ["BoltzTraP2 interpolated the bands from 175 irreducible k-points. The sums over the Fermi surface are at 300 K, without spin–orbit coupling. The plasma frequency is Drude's, unscreened. All electrons are taken to have one mean free path λ, which isn't calculated. Correlations that make electrons heavier are left out."], "values": {"plasma_frequency_eV": 4.21, "rms_fermi_velocity_1e5_m_per_s": 6.12, "resistivity_times_mean_free_path_1e-16_ohm_m2": 17.9, "lowest_plasma_frequency_eV": 4.14, "highest_plasma_frequency_eV": 4.36, "resistivity_times_mean_free_path_along_best_axis_1e-16_ohm_m2": 15.4, "resistivity_times_mean_free_path_along_worst_axis_1e-16_ohm_m2": 19.4}, "structure": {"cell": {"a": 3.862, "c": 7.937}, "sites": [["Ca", "1a", 0, 0, 0], ["La", "1b", 0, 0, 0.5], ["In", "2h", 0.5, 0.5, 0.2359]], "relaxed_in": "r²SCAN", "starting_structure": "a calculated one from the Alexandria database"}, "ground_state": {"method": "r²SCAN", "program": "dft", "energy_above_hull_meV_per_atom": 13, "magnetic_order": "none"}, "notes_on_the_results": {"notes": ["The plasma frequency is 4.14 eV in the ab plane and 4.36 along c, with a root mean square of 4.21. On their own k-mesh, these sums have 0.54 states per eV and atom at the Fermi level.", "The resistivity times λ is 19.4 × 10⁻¹⁶ Ω m² in the ab plane and 15.4 along c, with a harmonic mean of 17.9.", "The remaining notes are on the crystal's structure and ground state.", "The crystal's relaxation began in space group Pmmm with 4 atoms in the primitive cell, and ended within 0.03 Å of the higher symmetry of space group P4/mmm.", "Another structure of this formula, one built by analogy with a form of CaCeIn₂, in space group Fm-3m, lies 6 meV per atom below the crystal."]}, "run_times": {"this_property": ["r²SCAN single point with band energies, 3 runs (4 atoms, 384 k-points): from 9 s (bands at 320 k-points) to 12 s (bands at 175 k-points) on 4 vCPUs (AMD EPYC), summing to 32 s.", "BoltzTraP2, band interpolation and Boltzmann transport, 2 runs (4 atoms, 4 bands): 8 s (175 irreducible k-points) and 10 s (72 irreducible k-points) on 4 vCPUs (AMD EPYC).", "Together these used 3.3 vCPU-minutes."]}}